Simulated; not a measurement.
{"formula": "InCrO4F", "space_group": "C2/m", "property": "dielectric response", "method": {"name": "r²SCAN perturbation theory, at 0 K", "program": "dft"}, "notes": ["The indices and the reflectance, at normal incidence, hold well below the gap and above the vibrations, and the polarisability is by Clausius and Mossotti's relation. A single permittivity is a mean over directions, and the single index and the reflectance follow from the mean electronic permittivity. The principal indices are listed lowest first, and the birefringence is their spread.", "Tensors have x along a and y in the plane of a and b, and a Born tensor is that of the atom at its site's listed position, with a row for each direction of the field. An element's sites are numbered in the structure's order.", "The listed frequencies are harmonic, at Γ and transverse, with each degenerate set given once, and a negative one is imaginary. Stability away from Γ wasn't calculated.", "The remaining notes are on the crystal's structure and ground state.", "In a chromate or an alkali metal's vanadate, the gap in r²SCAN can be too wide, as four were by 15 to 23% in our tests."], "caution": "Some of these results are doubtful; see the notes after them.", "values": {"static_permittivity": null, "electronic_permittivity": 3.18, "ionic_permittivity": null, "refractive_index": 1.78, "principal_refractive_indices": [1.734, 1.759, 1.851], "birefringence": 0.117, "reflectance_below_the_gap": 0.079, "electronic_polarisability_Å3_per_formula_unit": 11.0, "static_permittivity_tensor": null, "electronic_permittivity_tensor": [[3.09, 0, -0.02], [0, 3.43, 0], [-0.02, 0, 3.01]], "born_charges_e": [{"site": "In", "mean": 4.09, "tensor": [[3.61, 0, 0.56], [0, 4.59, 0], [0.06, 0, 4.07]]}, {"site": "Cr", "mean": 3.31, "tensor": [[3.48, 0, -0.47], [0, 3.5, 0], [0.09, 0, 2.96]]}, {"site": "O1", "mean": -1.32, "tensor": [[-0.58, 0, -0.24], [0, -0.6, 0], [-0.2, 0, -2.78]]}, {"site": "O2", "mean": -1.61, "tensor": [[-3.76, 0, -0.43], [0, -0.57, 0], [-0.18, 0, -0.51]]}, {"site": "O3", "mean": -1.59, "tensor": [[-0.85, 1.17, 0.38], [0.78, -3.0, -0.9], [0.26, -0.81, -0.93]]}, {"site": "F", "mean": -1.28, "tensor": [[-1.06, 0, -0.18], [0, -0.92, 0], [-0.29, 0, -1.88]]}], "infrared_active_frequencies_cm-1": [38, 108, 149, 171, 180, 223, 320, 336, 344, 368, 376, 406, 430, 447, 906, 944, 952, 991], "permittivity_that_each_adds": null, "other_optical_frequencies_cm-1": [-39, 60, 60, 87, 118, 146, 147, 183, 252, 322, 342, 356, 363, 386, 407, 433, 451, 901, 920, 940, 980], "highest_polar_longitudinal_frequency_cm-1": 1044}, "structure": {"cell": {"a": 8.607, "b": 6.9, "c": 8.431, "beta": 119.31}, "sites": [["In", "4i", 0.1744, 0, 0.2082], ["Cr", "4i", 0.3528, 0, 0.6885], ["O", "4i", 0.1998, 0, 0.4724], ["O", "4i", 0.4515, 0, 0.2982], ["O", "8j", 0.1703, 0.3081, 0.2114], ["F", "4i", 0.1065, 0, 0.9325]], "relaxed_in": "r²SCAN", "starting_structure": "a calculated one from the Alexandria database"}, "ground_state": {"method": "r²SCAN", "program": "dft", "energy_above_hull_meV_per_atom": 0, "magnetic_order": "none"}, "notes_on_the_results": {"notes": ["The static permittivity is too unsure to count as a result. A vibration at Γ is imaginary, at 39i cm⁻¹, so in r²SCAN the crystal would distort, unless zero-point motion or heat holds it. The ions' response holds only at a minimum. Moving the atoms along the vibration at 39i cm⁻¹ would lower the space group to P-1. As calculated, the static permittivity would be 8.76 along b, and from 5.84 to 6.20 in the plane of a and c, with a mean of 6.93.", "The lowest optical vibration's kinetic energy is 75% O and 13% In, and the highest one's 83% O and 16% Cr.", "By site, the lowest vibration's kinetic energy is 35% O2, 35% O3 and 13% In.", "The structure's symmetry forbids piezoelectricity."], "on_the_method": {"known_error": "In our tests against measurements, in r²SCAN, electronic permittivities under 5, in transition metals' compounds, were typically 10% off (4 crystals)."}}, "run_times": {"this_property": ["r²SCAN DFPT Γ-point phonons, permittivity and Born charges with their ground state (14 atoms, 80 k-points, further k-points of its own for the field's response): 42 s on 16 vCPUs (AMD EPYC)."]}}